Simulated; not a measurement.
{"formula": "InGa3N4", "space_group": "P-43m", "property": "surface energy and band edges", "of": {"face": "(1 0 0)", "terminations": ["InGa, with 2 N at 1.22 Å beneath it as cut", "2 N, with 2 Ga at 1.09 Å beneath it as cut"]}, "method": {"name": "r²SCAN on a slab", "program": "dft"}, "notes": ["The cut breaks 9.4 Ga–N (1.97 Å) and 9.4 In–N (2.12 Å) bonds per nm², for the two new faces together.", "The slab's two sides differ, so its energy and stress are their means, and any pair of numbers is in the order of the terminations.", "The slab is bare and stoichiometric. A learned potential (PET-OMat) chose its cut.", "The remaining notes are on the crystal's structure and ground state.", "The gap in r²SCAN is typically 20 to 30% too narrow, by our tests."], "caution": "Some of these results are doubtful; see the notes after them.", "values": {"mean_surface_energy_J_per_m2": null, "ionisation_energy_eV": null, "electron_affinity_eV": null}, "structure": {"cell": {"a": 4.623}, "sites": [["In", "1a", 0, 0, 0], ["Ga", "3c", 0, 0.5, 0.5], ["N", "4e", 0.2645, 0.2645, 0.2645]], "relaxed_in": "r²SCAN", "starting_structure": "a calculated one from the Alexandria database", "slab": {"atoms": 80, "thickness_A": 23.1, "surface_cell": {"a": 4.62, "b": 9.25, "gamma": 90.0}}}, "ground_state": {"method": "r²SCAN", "program": "dft", "energy_above_hull_meV_per_atom": 55, "magnetic_order": "none"}, "notes_on_the_results": {"notes": ["As cut, the slab has an electric field inside, from a polar cut or from charge that passes between its sides, and it wasn't relaxed. Another termination of this face needn't have one. Such a field tilts a slab's levels, and makes its energy depend on its thickness. So its figures are unreliable, and none is given as a value."], "on_the_method": {"known_error": "None applies, since it gives no value."}}, "run_times": {"this_property": ["The learned potential PET-OMat, first guess at the structure, which DFT may not use (8 atoms): 8 s on 4 vCPUs (AMD EPYC).", "The learned potential PET-OMat, screening and relaxations of candidate slabs, 5 runs (at most 128 atoms): from 47 s (1 face) to 4.2 min (9 faces) on 16 vCPUs, summing to 16 min.", "r²SCAN single point, 13 runs (cell with vacuum): from 22 s (48 atoms, 20 k-points) to 5.2 min (88 atoms, 81 k-points) on 16 vCPUs (AMD EPYC), summing to 24 min.", "r²SCAN single point, 8 runs: from 7 s (8 atoms, 120 k-points) to 63 s (8 atoms, 2,025 k-points) on 4 vCPUs (AMD EPYC), summing to 3.2 min.", "r²SCAN single point, 4 runs: from 7 s (8 atoms, 160 k-points) to 1.9 min (16 atoms, 1,080 k-points) on 4 vCPUs (Intel Xeon), summing to 3.6 min.", "r²SCAN single point (16 atoms, 1,125 k-points): 5 s on one H100 GPU.", "r²SCAN single point (8 atoms, 3,483 k-points): 2.4 min on 16 vCPUs (Intel Xeon).", "r²SCAN relaxation in a fixed cell (32 atoms, 12 k-points, cell with vacuum, 5 steps): 33 s on 4 vCPUs (AMD EPYC 9R45).", "r²SCAN relaxation in a fixed cell (48 atoms, 12 k-points, cell with vacuum, 5 steps): 29 s on 16 vCPUs (AMD EPYC).", "r²SCAN single point with band energies (48 atoms, 20 k-points, bands at 22 k-points, cell with vacuum): 40 s on 16 vCPUs (AMD EPYC).", "r²SCAN single point with band energies, 2 runs (8 atoms, bands at 1 k-point): 6 s (5×5×5 k-mesh) and 7 s (128 k-points) on 4 vCPUs (AMD EPYC).", "HSE06 single point (8 atoms, 128 k-points): 8 s on 16 vCPUs (Intel Xeon).", "HSE06 single point (32 atoms, 6 k-points, cell with vacuum): 36 s on 16 vCPUs (AMD EPYC).", "Together these used 12 vCPU-hours and 5 s of an H100.", "These runs were for 7 cuts of its faces together."]}}